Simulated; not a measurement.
{"material": "amorphous SiO₂/largely crystalline HfO₂ with an oxide layer of 75% Zr and 25% Gd", "family": "dipole layers between amorphous silica and largely crystalline hafnia", "design": {"dopant": "Gd", "codopant": "Zr", "share": 75}, "added_cations_1e14_per_cm2": {"Gd": 1.81, "Zr": 5.44}, "method": "Learned potentials made this structure. NEP89 quenched the two films, and PET-MAD relaxed them, and then, with every mass set to 25 u, melted the middle of the stack at 5000 K, held it at 3200 K for 4.5 ps, cooled it to 1400 K in 9 ps and then to 100 K, and relaxed it. r²SCAN in VASP at 420 eV (PAW, Γ point, dipole correction) then relaxed it for up to 12 steps, towards 0.12 eV/Å. Atoms tagged 0 stayed where the potentials put them, and those tagged 2 moved as one body. A threshold shift is the vacuum step of a blank, which is the same stack with a layer of HfO₂, less this stack's. The learned potential is poor for open 4f shells, so it melted Y in place of Gd, and only the DFT relaxation tells the two apart. There Gd is trivalent, with its 4f electrons held in the core, so their levels are left out of the gap. Our DFT code has no PAW file of Eu, Gd or Yb with 4f in the core, so VASP calculated these cells. The undoped ones are our DFT code's.", "check_against_measurements": "This method missed its check: for six elements, differences between mean shifts were 0.32 V off, where 0.25 was allowed and predicting no change gives 0.44. That supports a large change's direction, and not its size. The other quantities are unchecked. Measured with Gd alone, in other stacks: about −0.35 V from a cap of unknown dose, though +0.11 V without the gate's silicon overlayer (Caraveo-Frescas et al., Applied Physics Letters, 2012). No measured shift was compared for Zr.", "limits": "There is no silicon channel, gate metal or fixed charge, and the layer was put at the interface by hand. The potentials have no explicit long-range electrostatics. PET-MAD's energies favour large dipoles more than r²SCAN's do, so it probably exaggerates differences between layers. The slab's free faces can set its gap. The melt's height is fixed by an assumed volume for each oxide, which the added thickness mostly repeats.", "note": "This is one small glass. Its step scatters from glass to glass by 0.6 to 1.2 V, depending on the layer, so only the mean of many is a prediction. A state's shares are of its weight inside VASP's PAW spheres, and another division would give other shares.", "zero_of_the_shifts": "The blank only adds HfO₂ to HfO₂, which should shift nothing, yet its vacuum step lies 0.26 ± 0.05 V from that of the stack with no layer, for an unknown cause. So the zero of these shifts is unsure by about that much, and those from the blank were mostly more negative than the measured ones. This layer's mean shift is negative from the blank and positive from the stack with no layer, so the calculation doesn't show which way it moves a threshold.", "threshold_shift_of_all_cells_V": {"mean": -0.094, "standard_error": 0.072, "cells": 128, "mean_from_the_stack_with_no_layer": 0.171}, "r2SCAN": {"vacuum_step_hafnia_less_silica_eV": -1.23, "slab_gap_eV": 4.192, "highest_filled_state_shares": {"Si": 0.0, "O": 0.93, "Hf": 0.05, "Gd": 0.0, "Zr": 0.01}, "lowest_empty_state_shares": {"Si": 0.01, "O": 0.12, "Hf": 0.21, "Gd": 0.02, "Zr": 0.64}, "threshold_shift_V": -0.189, "largest_force_left_eV_per_angstrom": 0.162, "dopants": {"Gd": {"effective_coordination_number": 4.34, "oxygen_bond_angstrom": 2.243, "share_of_its_oxygens_on_Si": 0.67, "share_of_its_oxygens_on_Hf": 0.0}, "Zr": {"effective_coordination_number": 5.91, "oxygen_bond_angstrom": 2.119, "share_of_its_oxygens_on_Si": 0.42, "share_of_its_oxygens_on_Hf": 0.42}}, "Si_O_Si_bridges": 40, "oxygens_on_one_Si": 16, "O_O_bonds": 0}, "structure_from_the_learned_potentials": {"cell_angstrom": [10.5, 10.5, 29.0], "elements": "Si O O Si Si Si Si O O Si Si O Si O O O O O O Si O O Si O O O O Si O Si O Si O O O O O O Si O O O Si O Si O Si Si O Si O Si Si O O Si O O O O O O O Si O Si O O O O O O O O O Hf Hf Hf O O O Hf O Hf O Hf O Hf Hf Hf O O O Hf O O Hf Hf O O Hf Hf O O O Hf O O Hf O O Hf O O O O O Hf Hf O O Hf O O Hf O O Hf Hf O O O O O O O O O O O Hf O O O O O O O O O O O O Gd Zr O Zr O O Zr O Zr Gd Zr O O Zr", "tags": "00011000001101010111011001100101111101110100111110001101111001001010101012121222221222212211211211212121112211121121212211221222211121121121112211111111111111111111111", "positions_angstrom": [[0.76, 0.581, 5.909], [4.452, 4.374, 8.075], [8.65, 3.185, 6.798], [3.9, 3.394, 12.026], [8.97, 5.698, 10.009], [4.683, 7.5, 6.609], [5.706, 1.906, 6.002], [0.191, 9.733, 6.616], [2.17, 0.05, 5.257], [8.631, 1.666, 6.209], [7.741, 5.607, 13.014], [4.371, 7.872, 10.482], [9.533, 9.768, 7.759], [1.77, 3.461, 15.246], [4.379, 6.017, 5.996], [1.881, 7.075, 12.01], [1.183, 1.844, 6.835], [0.127, 8.946, 11.513], [8.362, 5.394, 11.52], [9.859, 1.373, 13.364], [5.341, 3.475, 5.737], [5.502, 10.1, 9.543], [0.412, 4.046, 14.548], [3.704, 10.429, 7.512], [3.813, 7.754, 7.965], [3.719, 10.254, 11.501], [10.278, 6.609, 10.272], [9.352, 4.511, 7.402], [2.787, 3.875, 6.098], [2.66, 4.296, 16.315], [4.206, 8.718, 5.618], [1.293, 0.143, 15.405], [9.922, 10.059, 9.306], [0.132, 0.221, 14.248], [6.018, 2.577, 15.116], [5.966, 9.276, 12.184], [7.197, 1.58, 5.459], [6.151, 6.154, 13.141], [3.27, 4.34, 9.177], [6.935, 4.963, 16.11], [8.646, 0.603, 7.452], [4.01, 3.955, 10.537], [1.56, 3.396, 7.046], [2.054, 3.38, 8.591], [3.214, 7.409, 9.411], [8.358, 6.696, 14.084], [0.881, 7.633, 10.91], [2.898, 1.002, 10.871], [1.822, 8.188, 9.666], [7.62, 7.162, 7.757], [9.89, 1.242, 5.216], [4.726, 0.668, 8.542], [4.94, 9.333, 10.918], [2.816, 2.195, 11.965], [8.622, 8.436, 7.754], [0.011, 10.373, 10.774], [7.701, 6.57, 9.325], [3.772, 1.478, 9.58], [3.655, 4.612, 13.074], [9.582, 4.357, 8.998], [0.354, 4.46, 6.767], [7.573, 4.161, 13.72], [4.675, 0.869, 5.282], [4.265, 4.461, 6.451], [9.701, 0.852, 11.819], [3.661, 10.243, 5.887], [2.775, 5.854, 9.424], [8.454, 5.859, 7.173], [4.07, 4.734, 15.674], [5.608, 1.663, 7.619], [0.042, 2.837, 13.511], [6.298, 7.531, 6.87], [5.201, 3.19, 18.147], [6.619, 1.395, 23.782], [7.505, 8.244, 19.891], [5.181, 1.394, 22.256], [6.321, 1.466, 18.08], [10.437, 4.89, 22.252], [6.294, 10.143, 21.969], [9.064, 4.888, 23.72], [3.768, 6.65, 21.776], [10.431, 1.394, 22.253], [7.708, 1.171, 16.498], [5.179, 8.396, 22.262], [3.766, 10.147, 21.773], [7.767, 10.143, 23.354], [9.026, 3.134, 21.768], [3.653, 6.542, 19.693], [7.769, 6.642, 23.354], [7.77, 3.139, 23.352], [9.639, 4.345, 15.635], [2.622, 3.559, 17.768], [3.808, 8.399, 23.734], [1.069, 5.005, 18.513], [7.573, 6.569, 18.011], [9.019, 6.644, 21.769], [3.741, 10.269, 19.321], [8.576, 10.029, 19.699], [1.367, 8.394, 23.781], [7.687, 4.815, 19.854], [2.517, 6.644, 23.358], [8.906, 3.119, 19.639], [6.302, 3.142, 21.96], [10.096, 1.295, 20.141], [10.082, 8.345, 19.94], [3.74, 3.146, 19.583], [1.053, 3.142, 21.961], [6.625, 4.89, 23.782], [0.828, 1.206, 18.505], [0.849, 1.185, 16.538], [4.974, 6.339, 18.161], [2.518, 3.142, 23.355], [7.657, 1.403, 19.644], [1.914, 7.082, 18.866], [1.046, 6.644, 21.968], [4.767, 8.398, 20.077], [1.044, 10.145, 21.967], [8.834, 6.601, 19.695], [2.514, 10.145, 23.358], [9.06, 8.394, 23.724], [10.044, 6.379, 17.96], [6.101, 8.073, 18.305], [3.81, 1.394, 23.73], [3.775, 3.14, 21.772], [6.355, 4.819, 18.319], [6.294, 6.645, 21.97], [1.373, 4.891, 23.781], [10.431, 8.395, 22.254], [5.186, 4.891, 22.257], [0.67, 5.454, 13.882], [5.302, 2.815, 12.627], [6.844, 8.017, 16.128], [9.016, 10.145, 21.767], [5.007, 4.855, 20.135], [5.005, 1.345, 20.044], [6.62, 8.393, 23.784], [1.823, 9.836, 18.76], [7.015, 9.903, 18.083], [1.367, 1.397, 23.782], [7.753, 3.247, 17.835], [0.591, 8.389, 17.919], [2.496, 4.819, 19.928], [3.813, 4.893, 23.726], [9.06, 1.389, 23.727], [5.547, 10.126, 14.968], [1.415, 0.604, 10.476], [2.491, 1.552, 19.591], [8.389, 1.65, 14.005], [1.786, 5.629, 16.64], [0.015, 3.171, 18.396], [2.785, 0.393, 14.863], [4.231, 7.908, 14.642], [7.794, 9.537, 14.181], [6.362, 0.954, 13.517], [7.94, 3.064, 15.658], [10.197, 4.985, 20.153], [3.904, 9.581, 15.903], [4.217, 8.758, 17.747], [9.77, 10.136, 18.06], [5.454, 4.304, 14.261], [4.497, 0.63, 17.594], [6.232, 8.172, 14.054], [2.554, 6.41, 13.835], [8.627, 6.358, 16.141], [1.55, 9.139, 16.136], [9.518, 8.207, 16.37], [8.144, 9.701, 16.114]]}, "structure_after_r2SCAN": {"cell_angstrom": [10.5, 10.5, 29.0], "elements": "Si O O Si Si Si Si O O Si Si O Si O O O O O O Si O O Si O O O O Si O Si O Si O O O O O O Si O O O Si O Si O Si Si O Si O Si Si O O Si O O O O O O O Si O Si O O O O O O O O O Hf Hf Hf O O O Hf O Hf O Hf O Hf Hf Hf O O O Hf O O Hf Hf O O Hf Hf O O O Hf O O Hf O O Hf O O O O O Hf Hf O O Hf O O Hf O O Hf Hf O O O O O O O O O O O Hf O O O O O O O O O O O O Gd Zr O Zr O O Zr O Zr Gd Zr O O Zr", "tags": "00011000001101010111011001100101111101110100111110001101111001001010101012121222221222212211211211212121112211121121212211221222211121121121112211111111111111111111111", "positions_angstrom": [[0.76, 0.581, 5.909], [4.452, 4.374, 8.075], [8.65, 3.185, 6.798], [3.849, 3.374, 12.04], [8.953, 5.618, 9.958], [4.683, 7.5, 6.609], [5.706, 1.906, 6.002], [0.191, 9.733, 6.616], [2.17, 0.05, 5.257], [8.631, 1.666, 6.209], [7.8, 5.19, 12.867], [4.26, 7.884, 10.464], [9.533, 9.768, 7.759], [1.82, 2.974, 14.931], [4.379, 6.017, 5.996], [1.83, 7.02, 12.037], [1.183, 1.844, 6.835], [-0.017, 8.791, 11.453], [8.347, 5.094, 11.362], [9.848, 1.043, 13.159], [5.341, 3.475, 5.737], [5.526, 10.049, 9.471], [0.451, 3.67, 14.351], [3.704, 10.429, 7.512], [3.813, 7.754, 7.965], [4.055, 10.368, 11.624], [10.259, 6.491, 10.279], [9.352, 4.511, 7.402], [2.787, 3.875, 6.098], [2.722, 3.682, 16.07], [4.206, 8.718, 5.618], [1.373, -0.364, 15.032], [10.086, 10.056, 9.215], [0.226, -0.139, 13.882], [6.104, 2.152, 14.946], [6.119, 8.989, 12.0], [7.197, 1.58, 5.459], [6.235, 5.769, 13.015], [3.264, 4.331, 9.178], [6.975, 4.518, 15.856], [8.646, 0.603, 7.452], [3.964, 3.964, 10.561], [1.56, 3.396, 7.046], [2.054, 3.38, 8.591], [3.148, 7.391, 9.375], [8.481, 6.254, 13.901], [0.831, 7.521, 10.912], [2.997, 0.941, 10.958], [1.738, 8.115, 9.655], [7.62, 7.162, 7.757], [9.89, 1.242, 5.216], [4.726, 0.668, 8.542], [5.017, 9.256, 10.846], [2.748, 2.186, 11.953], [8.622, 8.436, 7.754], [0.084, 10.214, 10.715], [7.699, 6.56, 9.319], [3.779, 1.438, 9.61], [3.669, 4.54, 13.148], [9.582, 4.357, 8.998], [0.354, 4.46, 6.767], [7.648, 3.722, 13.513], [4.675, 0.869, 5.282], [4.265, 4.461, 6.451], [9.668, 0.727, 11.583], [3.661, 10.243, 5.887], [2.742, 5.837, 9.382], [8.454, 5.859, 7.173], [4.232, 4.042, 15.714], [5.608, 1.663, 7.619], [-0.039, 2.517, 13.328], [6.298, 7.531, 6.87], [5.243, 2.651, 17.898], [6.665, 0.822, 23.423], [7.583, 7.723, 19.562], [5.227, 0.821, 21.898], [6.381, 0.959, 17.776], [10.482, 4.316, 21.893], [6.339, 9.57, 21.611], [9.11, 4.315, 23.362], [3.813, 6.076, 21.418], [10.477, 0.82, 21.895], [7.856, 0.702, 16.299], [5.225, 7.822, 21.903], [3.811, 9.574, 21.415], [7.812, 9.569, 22.996], [9.072, 2.56, 21.41], [3.694, 6.004, 19.349], [7.815, 6.068, 22.996], [7.816, 2.565, 22.994], [9.708, 3.916, 15.477], [2.556, 2.882, 17.488], [3.854, 7.826, 23.375], [1.091, 4.442, 18.204], [7.612, 6.031, 17.746], [9.065, 6.07, 21.411], [3.798, 9.715, 19.014], [8.624, 9.522, 19.372], [1.413, 7.821, 23.423], [7.732, 4.293, 19.564], [2.562, 6.07, 23.0], [8.928, 2.591, 19.313], [6.348, 2.569, 21.602], [10.151, 0.74, 19.803], [10.153, 7.803, 19.594], [3.763, 2.573, 19.264], [1.099, 2.568, 21.602], [6.671, 4.316, 23.423], [0.9, 0.702, 18.185], [0.913, 0.598, 16.229], [5.033, 5.845, 17.853], [2.564, 2.568, 22.997], [7.711, 0.893, 19.334], [1.964, 6.556, 18.545], [1.092, 6.07, 21.61], [4.812, 7.837, 19.755], [1.09, 9.571, 21.609], [8.882, 6.066, 19.37], [2.56, 9.572, 22.999], [9.106, 7.82, 23.366], [10.108, 5.84, 17.663], [6.17, 7.564, 17.985], [3.855, 0.821, 23.372], [3.82, 2.567, 21.414], [6.368, 4.303, 18.047], [6.34, 6.071, 21.612], [1.419, 4.318, 23.423], [10.476, 7.821, 21.895], [5.231, 4.318, 21.899], [0.683, 5.092, 13.718], [5.238, 2.677, 12.548], [6.934, 7.554, 15.9], [9.062, 9.571, 21.409], [5.039, 4.317, 19.798], [5.055, 0.768, 19.717], [6.666, 7.82, 23.426], [1.905, 9.317, 18.346], [7.046, 9.418, 17.82], [1.413, 0.824, 23.424], [7.759, 2.771, 17.562], [0.651, 7.876, 17.632], [2.552, 4.27, 19.56], [3.859, 4.319, 23.368], [9.105, 0.815, 23.368], [5.72, 9.751, 14.76], [1.596, 0.272, 10.653], [2.542, 0.971, 19.314], [8.38, 1.179, 13.82], [1.904, 5.069, 16.372], [0.018, 2.624, 18.069], [2.871, -0.04, 14.531], [4.385, 7.55, 14.463], [7.962, 9.034, 13.969], [6.28, 0.674, 13.232], [8.013, 2.586, 15.422], [10.247, 4.429, 19.816], [4.032, 9.248, 15.656], [4.309, 8.281, 17.45], [9.833, 9.627, 17.761], [5.535, 4.01, 14.215], [4.534, 0.158, 17.284], [6.35, 7.797, 13.817], [2.421, 6.334, 13.918], [8.708, 5.881, 15.912], [1.634, 8.581, 15.668], [9.622, 7.711, 16.119], [8.244, 9.242, 15.876]]}, "run_times": ["melt and quench of 2 cells with the learned potential PET-MAD, 64 runs (167 atoms): 2,199 to 8,080 s each on 4 vCPUs (AMD EPYC, Intel Xeon).", "r²SCAN relaxation in VASP, 128 runs (167 atoms): 835 to 5,429 s each on 16 vCPUs (AMD EPYC, Intel Xeon).", "HSE06 single point in VASP, 4 runs (167 atoms): 1,705 to 3,071 s each on 16 vCPUs (AMD EPYC, Intel Xeon)."]}